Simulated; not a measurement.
{"formula": "C22H28N6O8Zn", "space_group": "P-1", "property": "band gap", "method": {"name": "HSE06, without phonons or spin–orbit coupling, but for the values that name the coupling", "program": "dft", "known_error": "In our tests on 150 semiconductors to which it gave 1 to 4 eV, HSE06 missed the measured gap by 0.3 eV on average, and was up to about 1 eV too narrow in ionic ones."}, "notes": ["Coordinates of k are in the reciprocal axes of the conventional cell."], "structure": {"cell": {"a": 6.164, "b": 6.92, "c": 13.536, "alpha": 89.47, "beta": 81.11, "gamma": 75.9}, "sites": [["N", "2i", 0.1626, 0.9905, 0.8522], ["N", "2i", 0.2308, 0.9446, 0.6912], ["N", "2i", 0.4364, 0.8893, 0.7214], ["H", "2i", 0.0088, 0.3386, 0.075], ["H", "2i", 0.0797, 0.4385, 0.202], ["H", "2i", 0.0666, 0.8349, 0.4183], ["H", "2i", 0.1098, 0.9404, 0.2349], ["H", "2i", 0.1356, 0.068, 0.407], ["H", "2i", 0.2136, 0.2999, 0.9904], ["H", "2i", 0.2552, 0.3901, 0.3499], ["H", "2i", 0.307, 0.6556, -0.0153], ["H", "2i", 0.268, 0.7585, 0.5688], ["H", "2i", 0.3382, 0.734, 0.0904], ["H", "2i", 0.3468, 0.986, 0.5444], ["H", "2i", 0.3852, 0.3421, 0.4703], ["H", "2i", 0.4376, 0.7023, 0.3768], ["H", "2i", 0.5143, 0.8892, 0.868], ["Zn", "1a", 0, 0, 0], ["C", "2i", 0.0097, 0.9914, 0.4432], ["C", "2i", 0.0253, 0.5167, 0.7263], ["C", "2i", 0.0519, 0.4841, 0.546], ["C", "2i", 0.0684, 0.0048, 0.7694], ["C", "2i", 0.0753, 0.4578, 0.3591], ["C", "2i", 0.2192, 0.9184, 0.5861], ["C", "2i", 0.257, 0.4324, 0.7208], ["C", "2i", 0.2828, 0.3924, 0.5418], ["C", "2i", 0.3699, 0.4088, 0.8124], ["C", "2i", 0.3834, 0.3675, 0.6273], ["C", "2i", 0.3877, 0.9192, 0.8191], ["O", "2i", 0.143, 0.234, 0.0465], ["O", "2i", 0.2498, 0.4815, 0.8951], ["O", "2i", 0.2893, 0.7765, 0.0249], ["O", "2i", 0.4253, 0.6815, 0.1974]], "relaxed_in": "r²SCAN+rVV10", "starting_structure": "a measured one from the Crystallography Open Database"}, "values": {"band_gap_eV": 3.69, "gap_type": "direct", "valence_top_at": "zone-boundary point k = (0.5, 0, 0.5)", "conduction_bottom_at": "zone-boundary point k = (0.5, 0, 0.5)", "least_direct_gap_eV": 3.69, "band_gap_with_spin_orbit_eV": 3.69}, "ground_state": {"method": "r²SCAN+rVV10", "program": "dft", "energy_above_hull_meV_per_atom": 160, "band_gap_eV": 3.02, "magnetic_order": "none"}, "notes_on_the_results": {"notes": ["The conduction bands are as low at the zone-boundary point k = (0.5, 0, 0), to within 0.01 eV.", "Spin–orbit coupling doesn't change the gap in r²SCAN on this structure, and so is taken not to change HSE06's.", "The remaining notes are on the crystal's structure and ground state.", "Its volume ends 6% smaller than in the measured structure from which it began. The calculation leaves out thermal and zero-point expansion."]}, "run_times": {"this_property": ["HSE06 single point with band energies (65 atoms, 12 k-points, bands at 6 k-points): 44 s on 16 vCPUs (AMD EPYC).", "r²SCAN single point, 2 runs (65 atoms): 12 s (24 k-points) and 26 s (80 k-points) on 16 vCPUs (AMD EPYC).", "r²SCAN single point with band energies, 3 runs (65 atoms, 24 k-points): from 15 s (bands at 15 k-points) to 41 s (bands at 111 k-points) on 16 vCPUs (AMD EPYC), summing to 76 s.", "r²SCAN+SOC single point with band energies (65 atoms, 24 k-points, with a search for the band edges over many further k-points): 40 s on 16 vCPUs (AMD EPYC).", "Together these used 53 vCPU-minutes.", "Of these, the runs added for a study of the band edges with spin–orbit coupling (methods run: r²SCAN, r²SCAN+SOC) used 41 vCPU-minutes.", "A calculation may also rest on runs that weren't added for it."]}}